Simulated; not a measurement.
{"formula": "Cr2AlB6", "space_group": "P6/mmm", "property": "optical response and colour of a metal", "method": {"name": "r²SCAN", "program": "dft", "known_error": "In our tests on 21 metals, its reflectance near 633 nm missed the measured one by 4 percentage points in the median, but by 19 to 28 in copper, TiN and AuAl₂, and in an earlier test by 38 in VN."}, "notes": ["The spectrum is that of independent particles, without local fields or spin–orbit coupling. The free electrons' damping isn't calculated, but taken as 0.1 eV. The transitions between bands are smeared by 0.1 eV, and their lifetimes, which would smooth peaks and dips, are left out.", "A reflectance is a flat surface's at normal incidence, and the colour is that of its mirror reflection in daylight. They and ε are means over polarisations. The film is free-standing and has that mean ε, and the sunlight is AM1.5G. The sphere is far smaller than the wavelength, and a value for a range is a mean over photon energy.", "These are the figures of the magnetic order that is given, and can change much with that order. The plasma energy and colour can be far off if the moments are false.", "The lowest plasmon is taken as the first energy at which ε₁ rises through zero with an ε₂ under 2, or under 5 if that zero is sharp.", "The remaining notes are on the crystal's structure and ground state.", "r²SCAN puts the magnetic metals Cr, Fe and Co too low in energy beside many of their compounds, so one that has been made can seem unstable, most of all where that element is among its competing phases.", "r²SCAN can give a metal moments that are too large, or that the real one lacks, and can choose the wrong order."], "structure": {"cell": {"a": 5.137, "c": 3.108}, "sites": [["Cr", "2c", "1/3", "2/3", 0], ["Al", "1a", 0, 0, 0], ["B", "6k", 0.3343, 0, 0.5]], "relaxed_in": "r²SCAN", "starting_structure": "a calculated one from the Alexandria database"}, "values": {"unscreened_plasma_energy_of_free_electrons_eV": 3.43, "least_unscreened_plasma_energy_over_polarisations_eV": 3.03, "polarisation_of_plasmon_and_onset": "across c", "lowest_plasmon_eV": null, "interband_onset_eV": null, "reflectance_percent": {"450 nm": 48, "550 nm": 52, "633 nm": 49, "650 nm": 49}, "permittivity_at_633_nm": {"ε1": 5.4, "ε2": 18}, "interband_ε2": {"0.5 eV": 37, "0.75 eV": 30, "1 eV": 35, "1.25 eV": 36, "1.5 eV": 22, "2 eV": 19, "3 eV": 12, "5 eV": 8.5}, "colour_CIELAB": {"L*": 77, "a*": -3, "b*": 4, "C*": 5}, "sunlight_absorbed_by_an_opaque_piece_percent": 46, "daylight_through_a_10_nm_film_percent": 24, "width_of_hyperbolic_range_eV": 0.0, "absorption_of_a_small_sphere_in_water_um2_per_um3": {"400 to 700 nm": 16, "700 to 1350 nm": 5.0}, "mean_interband_ε2_from_800_to_2500_nm": 32}, "ground_state": {"method": "r²SCAN", "program": "dft", "energy_above_hull_meV_per_atom": 24, "magnetic_order": "ferromagnetic"}, "notes_on_the_results": {"notes": ["The free electrons' plasma energy is 3.43 eV (3.6 across c and 3.0 along c). The plasmon is given for light polarised across c, where the crystal conducts best. That polarisation's ε₁ first rises through zero at 0.74 eV, but with an ε₂ of 36 that is too damped to count as a plasmon. That polarisation has no plasmon up to 24 eV.", "Up to 8 eV, the mean ε₂ of the transitions between bands has local peaks of 39 at 1.1 eV and 13 at 6.1 eV. For light polarised across c, the ε₂ of the transitions between bands is already over 1 at 0.3 eV, the lowest energy that is looked at, so no onset is given.", "At 633 nm, depending on the polarisation, it reflects 50% across c and 47% along c, a contrast of 3 points.", "The absorption of a small sphere of it in water has no strong, clear peak between 0.5 and 5 eV. The sphere's plasmon needs ε₁ near −3.5 and a small ε₂.", "From 2.91 eV to 3.80 eV, ε₁ is negative for one polarisation and positive for another, and that is the widest of several such stretches. But to count as hyperbolic it has to be larger in size than ε₂ in both, and no such range is 0.05 eV wide. Within that stretch it comes nearest at 3.48 eV, where ε is 2.2 + 7.4i across c and −2.7 + 12i along c."]}, "run_times": {"this_property": ["r²SCAN single point with independent-particle optics (9 atoms, 1,600 k-points, 65 bands, k·p interpolation between the k-points, spin-polarised): 68 s on 4 vCPUs (AMD EPYC)."]}}